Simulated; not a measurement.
{"material": "amorphous SiO₂/largely crystalline HfO₂ with an oxide layer of Be, at 10.9×10¹⁴ cations/cm²", "family": "thinner and thicker dipole layers between amorphous silica and largely crystalline hafnia", "design": {"dopant": "Be", "codopant": null, "share": 50, "cations": 12}, "added_cations_1e14_per_cm2": {"Be": 10.88}, "method": "Learned potentials made this structure. NEP89 quenched the two films, and PET-MAD relaxed them, and then, with every mass set to 25 u, melted the middle of the stack at 5000 K, held it at 3200 K for 4.5 ps, cooled it to 1400 K in 9 ps and then to 100 K, and relaxed it. r²SCAN at 500 eV (PAW, Γ point, dipole correction) then relaxed it for up to 12 steps, towards 0.12 eV/Å. Atoms tagged 0 stayed where the potentials put them, and those tagged 2 moved as one body. The undoped stacks' and crystalline oxides' values were calculated beforehand in the DFT code, with the same PAW files. A threshold shift is the vacuum step of a blank, which is the same stack with a layer of HfO₂, less this stack's. The blank's layer has as many cations as this one. What HSE06 adds to the blank is taken from a blank with eight. No cell was tested for whether bonds still join the silica to the hafnia.", "check_against_measurements": "At this dose the method failed its check. With La, Al and Y, mean shifts from the blank were 0.37 V off, where predicting no shift gives 0.29, though the three came out in the measured order. From the stack with no layer, which wasn't the check's zero, they were 0.20 V off. The measured values were interpolated or scaled from other doses, and the other elements and quantities are unchecked at this one. No measured shift was compared for Be.", "limits": "There is no silicon channel, gate metal or fixed charge, and the layer was put at the interface by hand. The potentials have no explicit long-range electrostatics. PET-MAD's energies favour large dipoles more than r²SCAN's do, so it probably exaggerates differences between layers. The slab's free faces can set its gap. The melt's height is fixed by an assumed volume for each oxide, which the added thickness mostly repeats.", "note": "This is one small glass. Its step scatters from glass to glass by 0.6 to 1.2 V, depending on the layer, so only the mean of many is a prediction. A state's shares are as the DFT code divides it among the atoms, and another division would give other shares.", "zero_of_the_shifts": "The blank only adds HfO₂ to HfO₂, which should shift nothing, yet its vacuum step lies 0.41 ± 0.05 V from that of the stack with no layer, for an unknown cause. So the zero of these shifts is unsure by about that much, and those from the blank were mostly more negative than the measured ones. This layer's mean shift is negative from the blank and positive from the stack with no layer, so the calculation doesn't show which way it moves a threshold.", "threshold_shift_of_all_cells_V": {"mean": -0.054, "standard_error": 0.084, "cells": 128, "mean_from_the_stack_with_no_layer": 0.356}, "r2SCAN": {"vacuum_step_hafnia_less_silica_eV": -1.291, "slab_gap_eV": 3.591, "highest_filled_state_shares": {"O": 0.93, "Si": 0.05, "Hf": 0.0, "Be": 0.02}, "lowest_empty_state_shares": {"O": 0.4, "Si": 0.0, "Hf": 0.59, "Be": 0.01}, "threshold_shift_V": -0.117, "largest_force_left_eV_per_angstrom": 0.081, "dopants": {"Be": {"effective_coordination_number": 3.02, "oxygen_bond_angstrom": 1.574, "share_of_its_oxygens_on_Si": 0.37, "share_of_its_oxygens_on_Hf": 0.7}}, "Si_O_Si_bridges": 39, "oxygens_on_one_Si": 18, "O_O_bonds": 0}, "structure_from_the_learned_potentials": {"cell_angstrom": [10.5, 10.5, 28.0], "elements": "O O Si O O O O O O O Si O O O Si Si O O Si Si O O Si Si O O Si O Si Si O Si Si Si Si Si O Si Si O Si O Si O O O O O Si O O O O O O Si O O O O O O O Si O O Si O O O O O Hf O O Hf O O O O O Hf Hf Hf O Hf O O O O Hf O O O Hf O O Hf Hf O O O O O O O Hf O O O Hf Hf Hf O O O O O O O O Hf O O O Hf Hf Hf O Hf O Hf O O Hf O O O O Hf Hf Hf O O Be Be Be O Be Be O O Be O O Be Be O O Be O O Be O Be O O Be", "tags": "010111010010110100001001011111000111000000000101000011110111110111111000211212212211112222212211112211211212211121122121221121121222211211221221111111111111111111111111", "positions_angstrom": [[8.918, 8.432, 8.232], [3.1, 9.504, 9.718], [9.775, 1.052, 6.998], [6.992, 9.787, 10.118], [10.079, 6.08, 9.604], [3.896, 2.941, 11.894], [4.837, 8.443, 7.83], [9.449, 2.216, 15.216], [6.283, 1.078, 8.446], [0.777, 1.049, 6.411], [7.29, 8.645, 11.231], [5.702, 6.305, 5.402], [0.382, 8.611, 9.872], [4.721, 6.405, 9.739], [7.134, 6.383, 6.274], [7.27, 9.526, 13.965], [3.78, 4.45, 5.147], [2.109, 9.531, 5.286], [1.842, 8.138, 6.128], [5.511, 2.351, 7.8], [3.527, 0.852, 13.913], [2.535, 3.349, 7.1], [4.111, 5.93, 5.797], [8.195, 2.873, 11.774], [6.579, 3.515, 7.577], [5.915, 10.469, 13.899], [0.41, 1.701, 9.779], [2.733, 4.49, 9.553], [8.941, 0.824, 15.914], [9.609, 7.679, 9.55], [4.159, 5.885, 7.421], [8.142, 3.76, 7.3], [2.794, 3.078, 8.67], [1.566, 6.169, 16.903], [2.08, 3.998, 14.692], [9.613, 4.554, 9.984], [8.94, 2.442, 6.699], [2.239, 0.499, 5.984], [9.228, 8.556, 6.641], [8.087, 7.658, 5.872], [5.133, 6.892, 8.264], [8.111, 5.044, 6.274], [3.501, 2.99, 5.836], [4.367, 2.756, 8.869], [4.866, 2.257, 6.326], [0.481, 0.816, 11.052], [2.849, 6.98, 5.478], [6.768, 3.035, 12.549], [3.508, 9.333, 8.159], [3.264, 0.193, 7.265], [6.653, 6.576, 7.816], [2.259, 8.384, 7.696], [8.406, 7.664, 10.636], [2.297, 7.092, 10.396], [1.422, 5.035, 15.745], [1.875, 8.677, 10.55], [0.204, 7.961, 6.184], [0.189, 3.33, 9.999], [7.824, 1.9, 10.476], [3.634, 5.542, 11.884], [1.796, 9.3, 12.003], [7.928, 9.41, 12.504], [8.663, 4.085, 8.81], [6.699, 0.848, 10.016], [5.37, 1.206, 10.932], [8.69, 4.371, 11.306], [3.282, 5.842, 10.309], [1.985, 1.836, 9.211], [2.103, 2.543, 15.485], [9.102, 10.183, 6.389], [2.8, 1.732, 5.053], [9.939, 0.973, 8.618], [10.425, 8.002, 22.52], [4.823, 1.015, 16.442], [6.898, 5.885, 17.279], [6.924, 2.754, 22.522], [1.72, 4.59, 19.312], [1.677, 4.047, 22.894], [3.424, 1.279, 21.133], [3.021, 2.169, 18.135], [10.423, 9.253, 20.936], [3.424, 2.753, 22.52], [4.21, 9.8, 15.086], [7.161, 6.211, 15.226], [1.505, 7.664, 16.351], [5.125, 1.758, 13.099], [8.675, 1.608, 22.947], [3.424, 6.53, 21.135], [6.926, 6.529, 21.134], [8.673, 9.297, 22.894], [8.675, 5.417, 21.422], [6.863, 8.033, 18.409], [10.425, 6.531, 21.131], [1.673, 1.606, 22.945], [1.073, 9.417, 17.144], [3.573, 4.623, 14.334], [2.029, 10.122, 18.741], [10.266, 3.967, 18.712], [3.425, 8.003, 22.522], [5.174, 1.607, 22.946], [10.059, 8.431, 18.331], [2.436, 10.445, 16.002], [10.424, 1.28, 21.134], [4.387, 8.888, 17.094], [8.485, 10.258, 19.368], [5.175, 6.857, 22.946], [4.87, 6.873, 12.966], [6.924, 9.252, 20.938], [10.424, 4.004, 20.94], [5.593, 10.464, 19.204], [5.104, 7.022, 17.652], [7.242, 1.36, 18.734], [6.926, 8.002, 22.521], [3.898, 8.215, 14.004], [8.649, 5.517, 19.36], [5.17, 4.048, 22.895], [8.671, 4.049, 22.896], [4.416, 3.884, 16.734], [6.925, 1.28, 21.134], [1.62, 3.852, 13.176], [8.677, 6.856, 22.947], [5.174, 0.166, 21.421], [5.179, 5.417, 19.186], [0.532, 2.6, 17.682], [3.424, 4.003, 20.936], [3.547, 4.095, 18.67], [7.098, 4.331, 18.667], [1.673, 0.167, 21.419], [5.824, 2.767, 18.673], [5.174, 5.417, 21.422], [5.174, 9.297, 22.895], [8.673, 0.168, 21.421], [6.924, 4.002, 20.938], [3.068, 6.016, 17.648], [3.865, 0.288, 18.039], [1.672, 9.297, 22.892], [10.137, 0.099, 16.665], [8.495, 2.77, 19.279], [3.424, 9.251, 20.937], [10.424, 2.753, 22.522], [8.827, 6.929, 17.793], [1.674, 5.417, 21.422], [1.673, 6.857, 22.946], [0.196, 5.882, 17.774], [6.644, 3.935, 13.874], [1.838, 2.322, 17.046], [4.397, 4.926, 15.598], [8.378, 10.25, 14.849], [3.093, 4.164, 12.622], [4.944, 2.541, 16.059], [7.709, 1.222, 16.872], [8.824, 7.062, 15.884], [8.736, 3.555, 15.771], [6.686, 8.094, 14.46], [5.934, 7.899, 11.686], [6.786, 9.208, 19.366], [10.174, 1.839, 13.763], [0.857, 0.846, 13.722], [5.589, 2.882, 14.669], [1.045, 0.138, 12.303], [9.26, 2.174, 12.661], [6.132, 5.486, 13.549], [9.747, 9.325, 19.462], [8.687, 4.111, 17.222], [2.092, 1.094, 14.647], [5.07, 6.335, 15.778], [7.866, 4.36, 14.8], [4.402, 2.342, 10.613]]}, "structure_after_r2SCAN": {"cell_angstrom": [10.5, 10.5, 28.0], "elements": "O O Si O O O O O O O Si O O O Si Si O O Si Si O O Si Si O O Si O Si Si O Si Si Si Si Si O Si Si O Si O Si O O O O O Si O O O O O O Si O O O O O O O Si O O Si O O O O O Hf O O Hf O O O O O Hf Hf Hf O Hf O O O O Hf O O O Hf O O Hf Hf O O O O O O O Hf O O O Hf Hf Hf O O O O O O O O Hf O O O Hf Hf Hf O Hf O Hf O O Hf O O O O Hf Hf Hf O O Be Be Be O Be Be O O Be O O Be Be O O Be O O Be O Be O O Be", "tags": "010111010010110100001001011111000111000000000101000011110111110111111000211212212211112222212211112211211212211121122121221121121222211211221221111111111111111111111111", "positions_angstrom": [[8.918, 8.432, 8.232], [3.114, 9.478, 9.722], [9.775, 1.052, 6.998], [6.985, 9.742, 10.102], [10.093, 6.058, 9.594], [3.993, 2.906, 11.94], [4.837, 8.443, 7.83], [9.591, 2.08, 15.254], [6.283, 1.078, 8.446], [0.777, 1.049, 6.411], [7.32, 8.616, 11.222], [5.702, 6.305, 5.402], [0.418, 8.576, 9.854], [4.746, 6.396, 9.741], [7.134, 6.383, 6.274], [7.392, 9.431, 13.97], [3.78, 4.45, 5.147], [2.109, 9.531, 5.286], [1.842, 8.138, 6.128], [5.511, 2.351, 7.8], [3.643, 0.732, 13.947], [2.535, 3.349, 7.1], [4.111, 5.93, 5.797], [8.283, 2.801, 11.79], [6.579, 3.515, 7.577], [6.033, 10.369, 13.955], [0.431, 1.678, 9.772], [2.759, 4.477, 9.586], [9.098, 0.676, 15.942], [9.633, 7.661, 9.538], [4.159, 5.885, 7.421], [8.142, 3.76, 7.3], [2.794, 3.078, 8.67], [1.794, 6.056, 16.998], [2.265, 3.928, 14.749], [9.626, 4.534, 9.979], [8.94, 2.442, 6.699], [2.239, 0.499, 5.984], [9.228, 8.556, 6.641], [8.087, 7.658, 5.872], [5.133, 6.892, 8.264], [8.111, 5.044, 6.274], [3.501, 2.99, 5.836], [4.367, 2.756, 8.869], [4.866, 2.257, 6.326], [0.532, 0.792, 11.046], [2.849, 6.98, 5.478], [6.871, 2.919, 12.59], [3.508, 9.333, 8.159], [3.264, 0.193, 7.265], [6.653, 6.576, 7.816], [2.259, 8.384, 7.696], [8.443, 7.641, 10.633], [2.327, 7.057, 10.438], [1.625, 4.933, 15.839], [1.901, 8.642, 10.556], [0.204, 7.961, 6.184], [0.203, 3.308, 9.976], [7.901, 1.816, 10.496], [3.733, 5.513, 11.917], [1.822, 9.265, 12.009], [7.975, 9.407, 12.473], [8.663, 4.085, 8.81], [6.737, 0.816, 10.004], [5.421, 1.18, 10.928], [8.722, 4.315, 11.31], [3.33, 5.822, 10.351], [1.994, 1.82, 9.186], [2.299, 2.455, 15.514], [9.102, 10.183, 6.389], [2.8, 1.732, 5.053], [9.939, 0.973, 8.618], [10.669, 7.848, 22.59], [5.009, 0.89, 16.51], [7.119, 5.764, 17.326], [7.168, 2.6, 22.592], [1.957, 4.429, 19.377], [1.921, 3.894, 22.964], [3.668, 1.125, 21.203], [3.245, 2.045, 18.181], [10.667, 9.1, 21.006], [3.668, 2.599, 22.59], [4.35, 9.711, 15.16], [7.371, 6.084, 15.254], [1.731, 7.559, 16.47], [5.211, 1.653, 13.112], [8.919, 1.454, 23.017], [3.668, 6.376, 21.205], [7.17, 6.375, 21.204], [8.917, 9.143, 22.964], [8.919, 5.263, 21.492], [7.06, 7.906, 18.478], [10.669, 6.378, 21.201], [1.917, 1.452, 23.015], [1.255, 9.308, 17.226], [3.751, 4.572, 14.401], [2.23, 10.0, 18.829], [10.5, 3.812, 18.764], [3.669, 7.849, 22.592], [5.418, 1.453, 23.016], [10.26, 8.283, 18.404], [2.585, 10.364, 16.085], [10.668, 1.126, 21.204], [4.578, 8.774, 17.161], [8.73, 10.123, 19.442], [5.419, 6.703, 23.016], [5.023, 6.778, 13.053], [7.168, 9.098, 21.008], [10.668, 3.85, 21.01], [5.819, 10.319, 19.283], [5.328, 6.902, 17.714], [7.474, 1.22, 18.808], [7.17, 7.848, 22.591], [4.054, 8.112, 14.096], [8.867, 5.374, 19.428], [5.414, 3.894, 22.965], [8.915, 3.895, 22.966], [4.661, 3.772, 16.792], [7.169, 1.126, 21.205], [1.766, 3.825, 13.244], [8.921, 6.702, 23.017], [5.418, 0.013, 21.492], [5.421, 5.284, 19.255], [0.761, 2.447, 17.728], [3.668, 3.849, 21.007], [3.786, 3.951, 18.733], [7.317, 4.204, 18.718], [1.917, 0.013, 21.489], [6.053, 2.628, 18.754], [5.418, 5.263, 21.492], [5.418, 9.143, 22.965], [8.917, 0.014, 21.492], [7.168, 3.848, 21.009], [3.298, 5.882, 17.723], [4.08, 0.155, 18.126], [1.916, 9.144, 22.963], [10.294, -0.066, 16.677], [8.722, 2.638, 19.322], [3.669, 9.098, 21.007], [10.669, 2.599, 22.592], [9.06, 6.768, 17.828], [1.918, 5.264, 21.492], [1.917, 6.703, 23.017], [0.426, 5.751, 17.869], [6.763, 3.803, 13.927], [2.065, 2.173, 17.077], [4.6, 4.824, 15.662], [8.517, 10.126, 14.86], [3.21, 4.125, 12.64], [5.12, 2.41, 16.106], [7.891, 1.069, 16.936], [9.039, 6.916, 15.924], [8.898, 3.418, 15.83], [6.879, 7.962, 14.435], [6.001, 7.83, 11.72], [7.004, 9.071, 19.438], [10.288, 1.786, 13.782], [0.984, 0.811, 13.722], [5.694, 2.747, 14.691], [1.115, 0.117, 12.294], [9.385, 2.164, 12.681], [6.294, 5.369, 13.587], [9.977, 9.172, 19.543], [8.92, 3.999, 17.269], [2.223, 1.025, 14.647], [5.289, 6.23, 15.834], [7.981, 4.193, 14.879], [4.456, 2.325, 10.638]]}, "run_times": ["melt and quench of 2 cells with the learned potential PET-MAD, 64 runs (168 atoms): 2,757 to 4,748 s each on 4 vCPUs (AMD EPYC, Intel Xeon).", "r²SCAN relaxation, 128 runs (168 atoms): 110 to 756 s each on 16 vCPUs (AMD EPYC, Intel Xeon).", "HSE06 single point, 4 runs (168 atoms): 396 to 638 s each on 16 vCPUs (AMD EPYC, Intel Xeon)."]}